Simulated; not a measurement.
{"formula": "Cs2KCdF6", "space_group": "Fm-3m", "property": "relaxed structure and formation energy", "method": {"name": "r²SCAN", "program": "dft", "known_error": "On oxides and halides in our tests, it missed measured formation enthalpies by 0.07 eV per atom and volumes by 1% on average. Its competing phases and elements may have used any of our builds. Put on one zero, their energies agreed within 0.13 meV per atom in nine of ten, but about one magnetic run in fifty ended in another state."}, "notes": ["The hull is built from a list of measured and predicted phases of these elements, in the same method. Most of those were relaxed by a learned potential and then loosely by DFT, which in a few left the potential's cell as it was.", "The states at the Fermi level are averaged over about 0.1 eV.", "The formation energy is relative to bcc Cs, bcc K, hcp Cd and F₂ molecules.", "Without a U, r²SCAN can turn an insulating oxide or halide with moments into a metal.", "r²SCAN can give a metal moments that are too large, or that the real one lacks, and can choose the wrong order."], "caution": "Some of these results are doubtful; see the notes after them.", "structure": {"cell": {"a": 9.291}, "sites": [["Cs", "8c", 0.25, 0.25, 0.25], ["K", "4a", 0, 0, 0], ["Cd", "4b", 0.5, 0.5, 0.5], ["F", "24e", 0.2706, 0, 0]], "relaxed_in": "r²SCAN", "before_relaxation": {"source": "a calculated one from the Alexandria database", "space_group": "C2/m", "cell": {"a": 11.615, "b": 6.692, "c": 6.738, "beta": 125.34}, "sites": [["Cs", "4i", 0.2494, 0, 0.7487], ["K", "2a", 0, 0, 0], ["Cd", "2d", 0, 0.5, 0.5], ["F", "4i", 0.2712, 0, 0.238], ["F", "8j", 0.0172, 0.2701, 0.2889]]}}, "values": {"formation_energy_eV_per_atom": -2.566, "energy_above_hull_meV_per_atom": 0, "cohesive_energy_eV_per_atom": 3.42, "band_gap_eV": 0.0, "states_at_fermi_level_per_eV_per_atom": 0.73, "unenhanced_sommerfeld_coefficient_mJ_per_K2_per_mol_of_atoms": 1.73, "density_g_per_cm3": 4.4, "volume_Å3_per_atom": 20.05, "magnetic_order": "ferromagnetic", "kind_of_order_is_decided_in_this_method": false, "net_moment_μB_per_formula_unit": 1.0, "dimensions_of_bonding": 3, "is_polar": false, "nearest_neighbours_Å": {"Cd–F": 2.13, "K–F": 2.51, "Cs–F": 3.29}, "neighbours": {"Cs": "12 F at 3.29 Å [CsF₁₂ cuboctahedron]", "K": "6 F at 2.51 Å [KF₆ octahedron]", "Cd": "6 F at 2.13 Å [CdF₆ octahedron]", "F": "1 Cd at 2.13 Å, 1 K at 2.51 Å and 4 Cs at 3.29 Å"}, "lowest_mixture_of_other_formulas": [{"formula": "Cs4KCd3F12", "space_group": "Im-3m", "share_of_atoms": 0.667, "formation_energy_eV_per_atom": -2.648, "structure_is_from": "Alexandria"}, {"formula": "CsF2", "space_group": "I4/mmm", "share_of_atoms": 0.2, "formation_energy_eV_per_atom": -2.049, "structure_is_from": "Alexandria"}, {"formula": "KF", "space_group": "Fm-3m", "share_of_atoms": 0.133, "formation_energy_eV_per_atom": -2.929, "structure_is_from": "the Materials Project"}], "energy_above_that_mixture_meV_per_atom": 0}, "notes_on_the_results": {"notes": ["DFT reaches this structure both by itself and after a learned potential has taken the relaxation's first steps. No distortion of lower symmetry was looked for, except any that an order of spins or orbitals brings, so the crystal may be unstable against one.", "The crystal's relaxation began in space group C2/m with 10 atoms in the primitive cell, and ended within 0.03 Å of the higher symmetry of space group Fm-3m.", "Another structure of this formula, one from Alexandria in space group I4/m, is level with the crystal, and has nearly the same volume.", "The magnetic order is undecided, since the lowest states are too close to rank with confidence."]}, "run_times": {"relaxation_and_ground_state": ["The learned potential PET-MAD, first guess at the structure, which DFT may not use (10 atoms): 12 s on 4 vCPUs (AMD EPYC).", "r²SCAN single point, 5 runs (10 atoms): from 10 s (5×5×5 k-mesh, light settings) to 33 s (5×5×5 k-mesh, spin-polarised, light settings) on 4 vCPUs (Intel Xeon), summing to 88 s.", "r²SCAN single point, 4 runs (spin-polarised, light settings): from 8 s (20 atoms, 64 k-points) to 48 s (40 atoms, 36 k-points) on 16 vCPUs (Intel Xeon), summing to 83 s.", "r²SCAN relaxation, 6 runs: from 20 s (10 atoms, 4×4×4 k-mesh, spin-polarised, 5 steps) to 51 s (20 atoms, 96 k-points, spin-polarised, 7 steps) on 16 vCPUs, summing to 3.3 min.", "r²SCAN single point with band energies, 2 runs (10 atoms, 432 k-points, spin-polarised): 21 s (bands at 22 k-points) and 55 s (bands at 282 k-points) on 16 vCPUs (Intel Xeon).", "Together these used 1.7 vCPU-hours."]}}